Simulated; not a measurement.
{"formula": "Sc11Nb3O24", "space_group": "P1", "property": "point defect", "of": {"defect": "Er on Sc's site", "site": ["Sc", "1a", 0.1776, 0.3567, 0.8835]}, "method": {"name": "r²SCAN supercell at one k-point, searched from several starting structures in PBEsol, corrected for its size, and set against HSE06's band edges, with the 4f electrons of Er held in the core, as many as Er³⁺ has", "program": "VASP 6.6.1, with our DFT code for the band edges and the permittivity, and pydefect 0.10.1 for the correction", "known_error": "This sort of defect wasn't checked systematically, but donors' levels deeper than 0.1 eV were 0.4 eV from measured ones on average, and anion vacancies' 0.6 eV; any level at which the 4f shell of Er gains or loses an electron is missing, and so is any charge that needs one; formation energies were 0.5 eV off for Schottky and Frenkel pairs, nearly all in halides, and a like calculation of neutral oxygen vacancies was 0.8 eV off."}, "notes": ["The 4f electrons of Er are held in the core, so any band edge, level or trapping that they would bring is left out.", "O₂ is taken as no richer than at 1000 K and 1 bar, and all else is at 0 K.", "An electron that might trap itself beside it wasn't sought. This Er has no valence electron left to give once the defect's charge is 0, so at +2 the further holes are on the host's atoms. Only the nearest neighbours are listed, so longer bonds may be left out. In such a compound of Nb, HSE06's gap may be too wide as well as too narrow, and the levels' depths err with it. The edges' error also passes into the formation energies of charged states, and of those with a shallow or localised carrier.", "The remaining notes are on the crystal's structure and ground state.", "In a wide-gap oxide of Ti, V, Nb, Ta, Mo or W, the gap in r²SCAN is typically 0 to 15% below the measured edge of absorption, by our tests."], "caution": "Some of these results are doubtful; see the notes after them.", "values": {"host_band_gap_eV": 4.8, "stable_charges": [0], "further_charges_may_be_stable": true, "transition_levels": [], "formation_energy_with_fermi_level_at_valence_band_top_eV": {"0": 0.53}, "formation_energy_with_fermi_level_in_mid_gap_eV": 0.53, "growth_for_these_energies": {"favours_the_defect": "most", "chemical_potentials_from_elements_at_0_K_eV": {"Er": -4.6, "Sc": -3.78}, "in_equilibrium_with": ["the phases into which the crystal would decompose, in its place", "solid ScNbO₄ from the Materials Project", "solid ErNbO₄ from the Materials Project"]}}, "structure": {"cell": {"a": 7.866, "b": 7.887, "c": 7.921, "alpha": 71.33, "beta": 72.25, "gamma": 72.31}, "sites": [["Sc", "1a", 0, 0, 0], ["Sc", "1a", 0.02, 0.7955, 0.6767], ["Sc", "1a", 0.1776, 0.3567, 0.8835], ["Sc", "1a", 0.2123, 0.1602, 0.5556], ["Sc", "1a", 0.3159, 0.971, 0.2177], ["Sc", "1a", 0.4994, 0.4954, 0.4864], ["Sc", "1a", 0.5347, 0.2833, 0.176], ["Sc", "1a", 0.6789, 0.8613, 0.3817], ["Sc", "1a", 0.7099, 0.6495, 0.0634], ["Sc", "1a", 0.8231, 0.4649, 0.7112], ["Sc", "1a", 0.8914, 0.1789, 0.3511], ["Nb", "1a", 0.0995, 0.5815, 0.2858], ["Nb", "1a", 0.3928, 0.6759, 0.8419], ["Nb", "1a", 0.6062, 0.0791, 0.7762], ["O", "1a", 0.0194, 0.2416, 0.7842], ["O", "1a", 0.0208, 0.3498, 0.4033], ["O", "1a", 0.0982, 0.1642, 0.1095], ["O", "1a", 0.1123, 0.9897, 0.4583], ["O", "1a", 0.1904, 0.8041, 0.1544], ["O", "1a", 0.2032, 0.8935, 0.7818], ["O", "1a", 0.2502, 0.5063, 0.0333], ["O", "1a", 0.2794, 0.5882, 0.6887], ["O", "1a", 0.3298, 0.4332, 0.3643], ["O", "1a", 0.3787, 0.2137, 0.6912], ["O", "1a", 0.4371, 0.0641, 0.3713], ["O", "1a", 0.4749, 0.1511, 0.0073], ["O", "1a", 0.52, 0.7443, 0.285], ["O", "1a", 0.5157, 0.8382, 0.8952], ["O", "1a", 0.588, 0.6626, 0.6169], ["O", "1a", 0.6056, 0.4887, 0.9466], ["O", "1a", 0.6918, 0.3027, 0.6441], ["O", "1a", 0.6911, 0.4024, 0.2686], ["O", "1a", 0.742, 0.9841, 0.5552], ["O", "1a", 0.7774, 0.0793, 0.1919], ["O", "1a", 0.8303, 0.9384, 0.8685], ["O", "1a", 0.8809, 0.7072, 0.1903], ["O", "1a", 0.9333, 0.5636, 0.8676], ["O", "1a", 0.9698, 0.6586, 0.5079]], "relaxed_in": "r²SCAN", "starting_structure": "a calculated one from the Materials Project"}, "ground_state": {"method": "r²SCAN", "program": "our DFT code", "energy_above_hull_meV_per_atom": 8, "magnetic_order": "none"}, "notes_on_the_results": {"notes": ["Charges from +2 to −2 were calculated, in a supercell of 114 atoms whose images lie 9.3 Å apart. There, at one mean-value k-point, away from Γ, VASP relaxed 18 defect structures with PBEsol, and then, with r²SCAN, the best at each charge that the defect held. A relaxation stops, often at its first step in the second functional, once it is predicted to gain under 4 meV more in the first or 8 meV in the second, and that gain is counted. One that runs out of steps may have up to 50 meV left. The size correction (after Kumagai and Oba) uses a static permittivity of 25 to 35 by axis. Of three sites it is on the one that is lowest at a charge of 0, by 0.02 and 0.10 eV in PBEsol. Its other charges were started only there, and on another site its levels may differ. Of the eleven sites that Sc has, only three were calculated.", "Aligned by the mean electrostatic potential, HSE06's valence-band top lies 0.67 eV below r²SCAN's, and its conduction-band bottom 0.46 eV above r²SCAN's, whose gap is 3.67 eV with the supercell's settings. Unless it is said below, a deep level stays put while those edges move, so its depth changes by that edge's shift.", "The charges' crossing (+2/0) lies 0.42 eV above the valence-band top.", "At a charge of 0, it has 7 O at 2.12 to 2.46 Å, where Sc had 6 O at 2.01 to 2.20 Å. At a charge of +2, it has 7 O at 2.13 to 2.38 Å, where Sc had 6 O at 2.01 to 2.20 Å, and lies 0.3 Å off the site, and two O have formed a bond of 1.53 Å. At a charge of +1 the defect has the localised hole. It is shared by two O, which close from 2.53 to 2.23 Å and hold 42% and 35% of its orbital.", "These energies put the crystal 8 meV per atom above its competing phases of other formulas, which is within the functional's error, so it is taken as level with them, which narrows the chemical potentials' range or fixes them.", "The following capture's numbers are only for information, and aren't settled, since the energy of one of its two charges isn't. At a charge of +1 the defect can capture an electron from the conduction-band bottom, which frees 4.15 eV. The atoms then move, by 4.7 amu^½ Å in mass-weighted distance, and give 1.42 eV to phonons, so the emission peaks at 2.73 eV. Of that relaxation, 0.29 eV is the correction for the cell's size, mostly for the ions' polarisation beyond it. The motion and its forces are only those within the cell. By the forces that set off that motion, the phonons' mean energy is 59 meV, and so the Huang–Rhys factor is 24. That makes the band 0.68 eV wide at half its height in the cold, and 0.75 eV at 300 K. The two states' parabolas cross 1.3 eV up, which is the classical barrier to capture without light. Any error in HSE06's gap passes into these energies.", "A hole traps itself beside it by 0.65 eV, and in the perfect crystal by 0.62 eV, so the defect hardly binds it, and the energy and levels at a charge of +1 aren't counted. Whether a charge more positive than 0 is stable isn't known, since that turns on an energy that this method can't give.", "These numbers aren't settled, and are only for information. With the Fermi level at the valence-band top, the formation energy came out at −0.31 eV at a charge of +2 and −0.12 eV at +1. A localised carrier's energy is from an orbital of the distorted cell without it, and moves with its band edge from r²SCAN to HSE06. Counted from the valence-band top, the runs put the level (+2/+1) at 0.18 eV and the level (+1/0) at 0.65 eV."]}, "run_times": {"this_property": ["Our DFT code, r²SCAN single point (38 atoms, 3×3×3 k-mesh): 71 s on 4 vCPUs (AMD EPYC).", "Our DFT code, HSE06 single point with band energies (38 atoms, 12 k-points, bands at 3 k-points): 5.1 min on 16 vCPUs (Intel Xeon).", "Our DFT code, r²SCAN single point with band energies (38 atoms, 60 k-points, bands at 4 k-points): 29 s on 16 vCPUs (AMD EPYC).", "Our DFT code, r²SCAN DFPT Γ-point phonons, permittivity and Born charges with their ground state (38 atoms, 3×3×3 k-mesh, further k-points of its own for the field's response): 4.9 min on 16 vCPUs (AMD EPYC).", "pydefect, finite-size charge corrections, 21 runs: 2 to 6 s each on 4 vCPUs, summing to 73 s.", "Its runs, timed or not, include those on the perfect crystal, and any on an element, but not those behind its hull of competing phases."]}}